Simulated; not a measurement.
{"formula": "Cs2KTaPo4", "space_group": "I-42m", "property": "relaxed structure and formation energy", "method": {"name": "r²SCAN+rVV10", "program": "our DFT code", "known_error": "On compounds with a large volume per atom in our tests, it missed measured formation enthalpies by 0.06 eV per atom and volumes by 1.7% on average."}, "notes": ["One compound that might be among its lowest competing phases, Ta₂₁Po₁₃ (structure by analogy, space group P6mm, with 136 atoms in its primitive cell), went uncalculated, so the energy above the hull may be too low.", "A learned potential took the relaxation's first steps, and DFT finished it. No distortion of lower symmetry was looked for, except any that an order of spins or orbitals brings, so the crystal may be unstable against one.", "The values with spin–orbit coupling rest on a further run, with no atom moved. All the others leave it out. In our tests on six compounds, our DFT code and VASP differed by 0.01 eV per atom on average in the coupling's effect on the formation energy.", "The hull is built from a list of measured and predicted phases of these elements, in the same method. Most of those were relaxed by a learned potential and then loosely by DFT, which in a few left the potential's cell as it was.", "In our tests the cohesive energies of 22 transition metals missed by 0.4 eV per atom on average, and a compound carries its elements' errors in proportion.", "Without spin–orbit coupling, which lowers free atoms of Tl, Pb, Bi and Po, the cohesive energy is too high.", "The density takes Po's mass number as 209.", "Our list of phases has no other structure of this formula, so none was compared.", "Nearly all the compounds of Po from which the hull is built are copies of like elements' compounds, so a missing competing phase is likelier than usual.", "Polonium has no stable isotope, so this crystal is radioactive.", "Without spin–orbit coupling, the gap in r²SCAN+rVV10 of a compound of Pb, Bi or Po can be far wider than the real one, as it is in PbTe and Bi₂Te₃.", "With spin–orbit coupling a gap in r²SCAN+rVV10 is usually too narrow, so it needn't be nearer the real one than the gap without."], "caution": "Some of these results are doubtful; see the notes after them.", "structure": {"cell": {"a": 9.271, "c": 8.53}, "sites": [["Cs", "4c", 0, 0.5, 0], ["K", "2a", 0, 0, 0], ["Ta", "2b", 0, 0, 0.5], ["Po", "8i", 0.1688, 0.1688, 0.3166]], "relaxed_in": "r²SCAN+rVV10", "before_relaxation": {"source": "a guess, made by putting other elements into another crystal's structure, with its cell estimated from like compounds, by learned potentials and a fit to DFT's volumes", "space_group": "I-42m", "cell": {"a": 9.3, "c": 8.601}, "sites": [["Cs", "4c", 0, 0.5, 0], ["K", "2a", 0, 0, 0], ["Ta", "2b", 0, 0, 0.5], ["Po", "8i", 0.168, 0.168, 0.3167]]}}, "values": {"formation_energy_eV_per_atom": -0.716, "energy_above_hull_meV_per_atom": 20, "cohesive_energy_eV_per_atom": 3.29, "band_gap_eV": 1.37, "gap_is_direct": true, "least_direct_gap_eV": 1.37, "density_g_per_cm3": 5.99, "volume_Å3_per_atom": 45.82, "magnetic_order": "none", "formation_energy_with_spin_orbit_eV_per_atom": -0.648, "band_gap_with_spin_orbit_eV": 0.94, "least_direct_gap_with_spin_orbit_eV": 0.94, "dimensions_of_bonding": 3, "is_polar": false, "nearest_neighbours_Å": {"Ta–Po": 2.71, "K–Po": 3.49, "Cs–Po": 3.78}, "neighbours": {"Cs": "8 Po (4 at 3.78 and 4 at 4.38 Å), 2 Cs at 4.26 Å, 2 K at 4.64 Å and 2 Ta at 4.64 Å", "K": "4 Po at 3.49 Å, 2 Ta at 4.26 Å and 4 Cs at 4.64 Å [4 more Po at 4.62 Å]", "Ta": "4 Po at 2.71 Å [tetrahedron]", "Po": "1 Ta at 2.71 Å, 1 K at 3.49 Å and 4 Cs (2 at 3.78 and 2 at 4.38 Å)"}, "lowest_mixture_of_other_formulas": [{"formula": "Cs2Po3", "space_group": "Pnma", "share_of_atoms": 0.625, "formation_energy_eV_per_atom": -0.822, "structure_is_by_analogy": true}, {"formula": "KPo", "space_group": "Pbam", "share_of_atoms": 0.25, "formation_energy_eV_per_atom": -0.887, "structure_is_by_analogy": true}, {"formula": "Ta", "space_group": "P-42_1m", "share_of_atoms": 0.125, "formation_energy_eV_per_atom": -0.005, "lies_below_the_elements_reference": true, "structure_is_from": "the Materials Project"}], "energy_above_that_mixture_meV_per_atom": 20}, "notes_on_the_results": {"notes": ["The formation energy is relative to bcc Cs, bcc K, bcc Ta and simple cubic Po.", "The relaxed crystal is itself among the listed phases, one built by analogy with a form of Cs₂KTaTe₄.", "No moments survive from a start with parallel spins.", "The band gap is direct, at the zone-boundary point k = (1, 0, 0). Here k is in the reciprocal axes of the conventional cell."]}, "run_times": {"relaxation_and_ground_state": ["The learned potential PET-MAD, first guess at the structure, which DFT may not use (8 atoms): 10 s on 4 vCPUs (AMD EPYC).", "Our DFT code, r²SCAN+rVV10 single point, 2 runs (8 atoms, 3×3×3 k-mesh): 11 s and 73 s (spin-polarised) on 4 vCPUs.", "Our DFT code, r²SCAN+rVV10 relaxation (8 atoms, 3×3×3 k-mesh, 10 steps): 93 s on 4 vCPUs (AMD EPYC).", "Our DFT code, r²SCAN+rVV10 relaxation (8 atoms, 5×5×5 k-mesh, 2 steps): 46 s on 16 vCPUs (Intel Xeon).", "Our DFT code, r²SCAN+rVV10 single point with band energies, 2 runs (8 atoms, 3×3×3 k-mesh): 14 s (bands at 3 k-points) and 39 s (bands at 37 k-points) on 4 vCPUs.", "Our DFT code, r²SCAN+rVV10+SOC single point with band energies, 2 runs (8 atoms, 3×3×3 k-mesh): 38 s (bands at 7 k-points) and 2.9 min (with a search for the band edges over many further k-points) on 16 vCPUs (Intel Xeon).", "Together these used 85 vCPU-minutes."]}}